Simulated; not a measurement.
{"formula": "CaNi2O4", "space_group": "P2/c", "property": "infrared spectrum", "method": {"name": "r²SCAN+U (U = 2.4 eV on Ni), from the harmonic vibrations at Γ and the Born charges, with those charges from Berry phases, and with the electronic permittivity in HSE06", "program": "dft", "known_error": "In our tests of r²SCAN on 200 measured infrared and Raman lines of 41 crystals, half of the frequencies were within 1.6% and nine in ten within 7%, soft ones worst, but no intensity was compared with a measurement; none of those tests was on a magnet."}, "notes": ["In our tests HSE06's electronic permittivity was 5% below the measured one in MnO, and 7 to 25% below PBEsol+U's in four oxides.", "By symmetry, the optical modes are 17Ag + 19Bg, seen in Raman spectra alone; and 22Au + 23Bu, seen in infrared spectra alone.", "Only a few kinds of bond are examined in naming a mode's motion, so it may also stretch others.", "The lines are at their harmonic, transverse frequencies. Stability away from Γ wasn't calculated. Intensities are areas, averaged over directions and for a mole of the formula as it's written. A relative one has the largest as 100, and is null where symmetry forbids the line. Brackets give the direction of the field that is absorbed. Only the main shares of the kinetic energy are given.", "The remaining notes are on the crystal's structure and ground state.", "In our tests on oxides, the gap in r²SCAN with a U missed measured ones by 0.5 eV on average, and was about as often too wide as too narrow.", "r²SCAN+U can choose the wrong magnetic order, or give one to a crystal that really has none.", "With a U, an order of the d orbitals can distort a crystal far more than it really does."], "caution": "Some of these results are doubtful; see the notes after them.", "structure": {"cell": {"a": 5.841, "b": 4.939, "c": 11.923, "beta": 114.74}, "sites": [["Ca", "2e", 0, 0.1367, 0.25], ["Ca", "2f", 0.5, 0.5277, 0.25], ["Ni", "2a", 0, 0, 0], ["Ni", "2d", 0.5, 0, 0], ["Ni", "4g", 0.2415, 0.4962, 0.9915], ["O", "4g", 0.1161, 0.3222, 0.0987], ["O", "4g", 0.1967, 0.1741, 0.9033], ["O", "4g", 0.3019, 0.1838, 0.586], ["O", "4g", 0.3861, 0.3276, 0.3969]], "relaxed_in": "r²SCAN+U (U = 2.4 eV on Ni)", "starting_structure": "a calculated one from the Materials Project"}, "values": {"infrared_active_lines": 45, "strongest_line_cm-1": 536, "its_intensity_km_per_mol": 422, "total_intensity_km_per_mol": 3544, "highest_polar_longitudinal_frequency_cm-1": 687, "lines": [{"frequency_cm-1": 57, "symmetry": "Au (∥ b)", "relative_intensity": 0, "raman_active": false, "kinetic_energy": "Ni 66%, O 32%"}, {"frequency_cm-1": 74, "symmetry": "Bu (⊥ b)", "relative_intensity": 0, "raman_active": false, "kinetic_energy": "Ni 67%, O 32%"}, {"frequency_cm-1": 126, "symmetry": "Bg", "relative_intensity": null, "raman_active": true, "kinetic_energy": "Ca 90%"}, {"frequency_cm-1": 130, "symmetry": "Ag", "relative_intensity": null, "raman_active": true, "kinetic_energy": "Ca 70%, O 22%"}, {"frequency_cm-1": 149, "symmetry": "Bu (⊥ b)", "relative_intensity": 11, "raman_active": false, "kinetic_energy": "Ca 75%, Ni 19%"}, {"frequency_cm-1": 164, "symmetry": "Au (∥ b)", "relative_intensity": 0, "raman_active": false, "kinetic_energy": "Ni 67%, O 25%"}, {"frequency_cm-1": 181, "symmetry": "Au (∥ b)", "relative_intensity": 8, "raman_active": false, "kinetic_energy": "Ca 75%, Ni 19%"}, {"frequency_cm-1": 187, "symmetry": "Bg", "relative_intensity": null, "raman_active": true, "kinetic_energy": "Ni 49%, Ca 26%, O 25%"}, {"frequency_cm-1": 193, "symmetry": "Bu (⊥ b)", "relative_intensity": 0, "raman_active": false, "kinetic_energy": "Ca 43%, Ni 40%, O 17%"}, {"frequency_cm-1": 201, "symmetry": "Au (∥ b)", "relative_intensity": 3, "raman_active": false, "kinetic_energy": "Ca 71%, Ni 23%"}, {"frequency_cm-1": 203, "symmetry": "Ag", "relative_intensity": null, "raman_active": true, "kinetic_energy": "Ca 88%"}, {"frequency_cm-1": 220, "symmetry": "Ag", "relative_intensity": null, "raman_active": true, "kinetic_energy": "Ni 58%, O 29%"}, {"frequency_cm-1": 220, "symmetry": "Au (∥ b)", "relative_intensity": 0, "raman_active": false, "kinetic_energy": "Ni 70%, O 25%"}, {"frequency_cm-1": 222, "symmetry": "Bg", "relative_intensity": null, "raman_active": true, "kinetic_energy": "O 43%, Ni 29%, Ca 27%"}, {"frequency_cm-1": 225, "symmetry": "Bg", "relative_intensity": null, "raman_active": true, "kinetic_energy": "Ca 78%"}, {"frequency_cm-1": 230, "symmetry": "Bu (⊥ b)", "relative_intensity": 7, "raman_active": false, "kinetic_energy": "Ca 58%, Ni 34%"}, {"frequency_cm-1": 244, "symmetry": "Bu (⊥ b)", "relative_intensity": 10, "raman_active": false, "kinetic_energy": "Ni 70%, Ca 17%"}, {"frequency_cm-1": 247, "symmetry": "Au (∥ b)", "relative_intensity": 7, "raman_active": false, "kinetic_energy": "Ni 83%, O 16%"}, {"frequency_cm-1": 249, "symmetry": "Ag", "relative_intensity": null, "raman_active": true, "kinetic_energy": "Ni 59%, O 26%"}, {"frequency_cm-1": 251, "symmetry": "Bu (⊥ b)", "relative_intensity": 3, "raman_active": false, "kinetic_energy": "Ni 66%, Ca 25%"}, {"frequency_cm-1": 260, "symmetry": "Bu (⊥ b)", "relative_intensity": 11, "raman_active": false, "kinetic_energy": "Ni 65%, Ca 25%"}, {"frequency_cm-1": 266, "symmetry": "Au (∥ b)", "relative_intensity": 0, "raman_active": false, "kinetic_energy": "Ni 78%"}, {"frequency_cm-1": 268, "symmetry": "Bg", "relative_intensity": null, "raman_active": true, "kinetic_energy": "O 52%, Ni 24%, Ca 24%"}, {"frequency_cm-1": 269, "symmetry": "Bg", "relative_intensity": null, "raman_active": true, "kinetic_energy": "Ni 47%, O 40%"}, {"frequency_cm-1": 275, "symmetry": "Bu (⊥ b)", "relative_intensity": 2, "raman_active": false, "kinetic_energy": "Ni 56%, O 23%, Ca 21%"}, {"frequency_cm-1": 275, "symmetry": "Au (∥ b)", "relative_intensity": 2, "raman_active": false, "kinetic_energy": "Ni 77%, O 22%"}, {"frequency_cm-1": 276, "symmetry": "Ag", "relative_intensity": null, "raman_active": true, "kinetic_energy": "O 65%, Ni 32%"}, {"frequency_cm-1": 286, "symmetry": "Ag", "relative_intensity": null, "raman_active": true, "kinetic_energy": "O 52%, Ni 44%"}, {"frequency_cm-1": 288, "symmetry": "Bg", "relative_intensity": null, "raman_active": true, "kinetic_energy": "Ni 44%, Ca 35%, O 20%"}, {"frequency_cm-1": 305, "symmetry": "Au (∥ b)", "relative_intensity": 0, "raman_active": false, "kinetic_energy": "Ni 72%, O 27%"}, {"frequency_cm-1": 314, "symmetry": "Bu (⊥ b)", "relative_intensity": 96, "raman_active": false, "kinetic_energy": "Ca 60%, Ni 25%"}, {"frequency_cm-1": 318, "symmetry": "Bu (⊥ b)", "relative_intensity": 6, "raman_active": false, "kinetic_energy": "Ni 53%, O 25%, Ca 23%"}, {"frequency_cm-1": 323, "symmetry": "Bg", "relative_intensity": null, "raman_active": true, "kinetic_energy": "Ca 70%, O 26%"}, {"frequency_cm-1": 346, "symmetry": "Ag", "relative_intensity": null, "raman_active": true, "kinetic_energy": "O 92%", "motion": "stretches Ni–O"}, {"frequency_cm-1": 357, "symmetry": "Bg", "relative_intensity": null, "raman_active": true, "kinetic_energy": "O 84%"}, {"frequency_cm-1": 370, "symmetry": "Bu (⊥ b)", "relative_intensity": 44, "raman_active": false, "kinetic_energy": "O 74%, Ni 24%"}, {"frequency_cm-1": 374, "symmetry": "Au (∥ b)", "relative_intensity": 0, "raman_active": false, "kinetic_energy": "O 75%, Ni 24%"}, {"frequency_cm-1": 383, "symmetry": "Ag", "relative_intensity": null, "raman_active": true, "kinetic_energy": "O 84%, Ni 16%", "motion": "stretches Ni–O"}, {"frequency_cm-1": 384, "symmetry": "Bg", "relative_intensity": null, "raman_active": true, "kinetic_energy": "O 81%"}, {"frequency_cm-1": 387, "symmetry": "Au (∥ b)", "relative_intensity": 7, "raman_active": false, "kinetic_energy": "O 88%", "motion": "stretches Ni–O"}, {"frequency_cm-1": 389, "symmetry": "Bu (⊥ b)", "relative_intensity": 2, "raman_active": false, "kinetic_energy": "O 79%, Ni 16%"}, {"frequency_cm-1": 389, "symmetry": "Au (∥ b)", "relative_intensity": 8, "raman_active": false, "kinetic_energy": "O 55%, Ni 44%"}, {"frequency_cm-1": 396, "symmetry": "Bu (⊥ b)", "relative_intensity": 26, "raman_active": false, "kinetic_energy": "Ni 63%, O 36%"}, {"frequency_cm-1": 399, "symmetry": "Bu (⊥ b)", "relative_intensity": 1, "raman_active": false, "kinetic_energy": "O 79%, Ni 19%"}, {"frequency_cm-1": 399, "symmetry": "Au (∥ b)", "relative_intensity": 7, "raman_active": false, "kinetic_energy": "O 56%, Ni 43%", "motion": "stretches Ni–O"}, {"frequency_cm-1": 399, "symmetry": "Ag", "relative_intensity": null, "raman_active": true, "kinetic_energy": "O 90%"}, {"frequency_cm-1": 406, "symmetry": "Bg", "relative_intensity": null, "raman_active": true, "kinetic_energy": "O 88%"}, {"frequency_cm-1": 428, "symmetry": "Bg", "relative_intensity": null, "raman_active": true, "kinetic_energy": "O 96%"}, {"frequency_cm-1": 435, "symmetry": "Ag", "relative_intensity": null, "raman_active": true, "kinetic_energy": "O 97%"}, {"frequency_cm-1": 440, "symmetry": "Bg", "relative_intensity": null, "raman_active": true, "kinetic_energy": "O 96%", "motion": "stretches Ni–O"}, {"frequency_cm-1": 442, "symmetry": "Bu (⊥ b)", "relative_intensity": 50, "raman_active": false, "kinetic_energy": "O 76%, Ni 23%", "motion": "stretches Ni–O"}, {"frequency_cm-1": 442, "symmetry": "Ag", "relative_intensity": null, "raman_active": true, "kinetic_energy": "O 96%", "motion": "stretches Ni–O"}, {"frequency_cm-1": 445, "symmetry": "Au (∥ b)", "relative_intensity": 0, "raman_active": false, "kinetic_energy": "O 74%, Ni 26%", "motion": "stretches Ni–O"}, {"frequency_cm-1": 466, "symmetry": "Bg", "relative_intensity": null, "raman_active": true, "kinetic_energy": "O 92%", "motion": "stretches Ni–O"}, {"frequency_cm-1": 469, "symmetry": "Ag", "relative_intensity": null, "raman_active": true, "kinetic_energy": "O 92%", "motion": "stretches Ni–O"}, {"frequency_cm-1": 475, "symmetry": "Bu (⊥ b)", "relative_intensity": 13, "raman_active": false, "kinetic_energy": "O 87%", "motion": "stretches Ni–O"}, {"frequency_cm-1": 488, "symmetry": "Au (∥ b)", "relative_intensity": 3, "raman_active": false, "kinetic_energy": "O 88%", "motion": "stretches Ni–O"}, {"frequency_cm-1": 515, "symmetry": "Bu (⊥ b)", "relative_intensity": 19, "raman_active": false, "kinetic_energy": "O 83%, Ni 16%", "motion": "stretches Ni–O"}, {"frequency_cm-1": 517, "symmetry": "Au (∥ b)", "relative_intensity": 31, "raman_active": false, "kinetic_energy": "O 86%", "motion": "stretches Ni–O"}, {"frequency_cm-1": 529, "symmetry": "Ag", "relative_intensity": null, "raman_active": true, "kinetic_energy": "O 88%", "motion": "stretches Ni–O"}, {"frequency_cm-1": 530, "symmetry": "Bg", "relative_intensity": null, "raman_active": true, "kinetic_energy": "O 94%", "motion": "stretches Ni–O"}, {"frequency_cm-1": 535, "symmetry": "Bu (⊥ b)", "relative_intensity": 5, "raman_active": false, "kinetic_energy": "O 73%, Ni 27%", "motion": "stretches Ni–O"}, {"frequency_cm-1": 536, "symmetry": "Au (∥ b)", "relative_intensity": 100, "raman_active": false, "kinetic_energy": "O 76%, Ni 24%", "motion": "stretches Ni–O"}, {"frequency_cm-1": 541, "symmetry": "Bu (⊥ b)", "relative_intensity": 31, "raman_active": false, "kinetic_energy": "O 87%", "motion": "stretches Ni–O"}, {"frequency_cm-1": 546, "symmetry": "Ag", "relative_intensity": null, "raman_active": true, "kinetic_energy": "O 87%", "motion": "stretches Ni–O"}, {"frequency_cm-1": 547, "symmetry": "Au (∥ b)", "relative_intensity": 6, "raman_active": false, "kinetic_energy": "O 89%", "motion": "stretches Ni–O"}, {"frequency_cm-1": 551, "symmetry": "Bg", "relative_intensity": null, "raman_active": true, "kinetic_energy": "O 77%, Ni 21%", "motion": "stretches Ni–O"}, {"frequency_cm-1": 554, "symmetry": "Bu (⊥ b)", "relative_intensity": 75, "raman_active": false, "kinetic_energy": "O 76%, Ni 23%", "motion": "stretches Ni–O"}, {"frequency_cm-1": 563, "symmetry": "Ag", "relative_intensity": null, "raman_active": true, "kinetic_energy": "O 91%", "motion": "stretches Ni–O"}, {"frequency_cm-1": 564, "symmetry": "Bg", "relative_intensity": null, "raman_active": true, "kinetic_energy": "O 87%", "motion": "stretches Ni–O"}, {"frequency_cm-1": 569, "symmetry": "Au (∥ b)", "relative_intensity": 2, "raman_active": false, "kinetic_energy": "O 79%, Ni 21%", "motion": "stretches Ni–O"}, {"frequency_cm-1": 573, "symmetry": "Bu (⊥ b)", "relative_intensity": 14, "raman_active": false, "kinetic_energy": "O 77%, Ni 23%", "motion": "stretches Ni–O"}, {"frequency_cm-1": 588, "symmetry": "Au (∥ b)", "relative_intensity": 28, "raman_active": false, "kinetic_energy": "O 79%, Ni 20%", "motion": "stretches Ni–O"}, {"frequency_cm-1": 594, "symmetry": "Bg", "relative_intensity": null, "raman_active": true, "kinetic_energy": "O 95%", "motion": "stretches Ni–O"}, {"frequency_cm-1": 604, "symmetry": "Ag", "relative_intensity": null, "raman_active": true, "kinetic_energy": "O 97%", "motion": "stretches Ni–O"}, {"frequency_cm-1": 610, "symmetry": "Bu (⊥ b)", "relative_intensity": 53, "raman_active": false, "kinetic_energy": "O 78%, Ni 22%", "motion": "stretches Ni–O"}, {"frequency_cm-1": 619, "symmetry": "Au (∥ b)", "relative_intensity": 87, "raman_active": false, "kinetic_energy": "O 82%, Ni 18%", "motion": "stretches Ni–O"}, {"frequency_cm-1": 620, "symmetry": "Ag", "relative_intensity": null, "raman_active": true, "kinetic_energy": "O 86%", "motion": "stretches Ni–O"}, {"frequency_cm-1": 628, "symmetry": "Bg", "relative_intensity": null, "raman_active": true, "kinetic_energy": "O 82%", "motion": "stretches Ni–O"}, {"frequency_cm-1": 632, "symmetry": "Bu (⊥ b)", "relative_intensity": 50, "raman_active": false, "kinetic_energy": "O 78%, Ni 21%", "motion": "stretches Ni–O"}, {"frequency_cm-1": 669, "symmetry": "Au (∥ b)", "relative_intensity": 6, "raman_active": false, "kinetic_energy": "O 76%, Ni 24%", "motion": "stretches Ni–O"}]}, "ground_state": {"method": "r²SCAN+U", "program": "dft", "energy_above_hull_meV_per_atom": 7, "magnetic_order": "ferrimagnetic", "kind_of_order_is_decided_in_this_method": false}, "notes_on_the_results": {"notes": ["The second strongest line, at 314 cm⁻¹, is 96% as strong as the strongest, so a small error could make them change places.", "The Born charges, as means over directions and each element's atoms, are 2.68 for Ca, 2.17 for Ni and −1.76 for O. A line's dipole needn't follow from the mean Born charges, since their principal values run from 1.95 to 3.98 for Ca, from 0.77 to 3.34 for Ni and from −2.49 to −1.12 for O.", "The remaining notes are on the crystal's structure and ground state.", "The crystal's relaxation began in space group Pmmn with 28 atoms in the primitive cell, and didn't keep that symmetry.", "The magnetic order is undecided, since the lowest states are too close to rank with confidence.", "The gap depends on the order: in r²SCAN+U and on the same k-points, another state, with a net moment of 1.5 μB per formula unit, has a gap that is 0.25 eV narrower.", "Against the structure on which the magnetic orders were first compared, the lowest one's relaxation strains the crystal by up to 4.4% and shifts atoms by up to 0.27 Å."]}, "run_times": {"this_property": ["r²SCAN+U finite-difference Γ-point phonons with their ground state (28 atoms, 128 k-points, spin-polarised): 50 min on 16 vCPUs (Intel Xeon).", "r²SCAN+U single point with Berry-phase polarisation, 43 runs (28 atoms, 224 k-points, spin-polarised): 54 s to 5.8 min each on 16 vCPUs, summing to 2.4 h.", "HSE06 single point (28 atoms, 24 k-points, spin-polarised): 11 min on 16 vCPUs (Intel Xeon).", "HSE06 DFPT permittivity and Born charges with their ground state (28 atoms, 24 k-points, further k-points of its own for the field's response, spin-polarised): 21 min on 32 vCPUs (Intel Xeon).", "Together these used 65 vCPU-hours."]}}